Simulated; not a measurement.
{"material": "amorphous SiO₂/largely crystalline HfO₂ with an oxide layer of 50% Dy and 50% Zr, at 3.6×10¹⁴ cations/cm²", "family": "thinner and thicker dipole layers between amorphous silica and largely crystalline hafnia", "design": {"dopant": "Dy", "codopant": "Zr", "share": 50, "cations": 4}, "added_cations_1e14_per_cm2": {"Dy": 1.81, "Zr": 1.81}, "method": "Learned potentials made this structure. NEP89 quenched the two films, and PET-MAD relaxed them, and then, with every mass set to 25 u, melted the middle of the stack at 5000 K, held it at 3200 K for 4.5 ps, cooled it to 1400 K in 9 ps and then to 100 K, and relaxed it. r²SCAN in our DFT code at 500 eV (PAW, Γ point, dipole correction) then relaxed it for up to 12 steps, towards 0.12 eV/Å. Atoms tagged 0 stayed where the potentials put them, and those tagged 2 moved as one body. The undoped stacks' and crystalline oxides' values were calculated beforehand in our DFT code, with the same PAW files. A threshold shift is the vacuum step of a blank, which is the same stack with a layer of HfO₂, less this stack's. The learned potential is poor for open 4f shells, so it melted Y in place of Dy, and only the DFT relaxation tells the two apart. There Dy is trivalent, with its 4f electrons held in the core, so their levels are left out of the gap. The blank's layer has as many cations as this one. What HSE06 adds to the blank is taken from a blank with eight. No cell was tested for whether bonds still join the silica to the hafnia.", "check_against_measurements": "At this dose the method failed its check. With La, Al and Y, mean shifts from the blank were 0.165 V off, where predicting no shift gives 0.166, though the three came out in the measured order. From the stack with no layer, which wasn't the check's zero, they were 0.05 V off. The measured values were interpolated or scaled from other doses, and the other elements and quantities are unchecked at this one. Measured with Dy alone, in other stacks: about −0.25 V from a 1 nm cap, of which an unknown share reached the interface (Van Elshocht et al., Journal of Vacuum Science and Technology B 27, 209, 2009). No measured shift was compared for Zr.", "limits": "There is no silicon channel, gate metal or fixed charge, and the layer was put at the interface by hand. The potentials have no explicit long-range electrostatics. PET-MAD's energies favour large dipoles more than r²SCAN's do, so it probably exaggerates differences between layers. The slab's free faces can set its gap. The melt's height is fixed by an assumed volume for each oxide, which the added thickness mostly repeats.", "note": "This is one small glass. Its step scatters from glass to glass by 0.6 to 1.2 V, depending on the layer, so only the mean of many is a prediction. A state's shares are as our DFT code divides it among the atoms, and another division would give other shares.", "caution": "Some of these results are doubtful; see the notes after them.", "zero_of_the_shifts": "The blank only adds HfO₂ to HfO₂, which should shift nothing, yet its vacuum step lies 0.21 ± 0.05 V from that of the stack with no layer, for an unknown cause. So the zero of these shifts is unsure by about that much, and those from the blank were mostly more negative than the measured ones. This layer's mean shift is negative from the blank and positive from the stack with no layer, so the calculation doesn't show which way it moves a threshold.", "threshold_shift_of_all_cells_V": {"mean": -0.064, "standard_error": 0.065, "cells": 128, "mean_from_the_stack_with_no_layer": 0.15}, "r2SCAN": {"vacuum_step_hafnia_less_silica_eV": -1.18, "slab_gap_eV": 4.27, "highest_filled_state_shares": {"O": 0.95, "Si": 0.01, "Hf": 0.03, "Dy": 0.0, "Zr": 0.01}, "lowest_empty_state_shares": {"O": 0.4, "Si": 0.0, "Hf": 0.56, "Dy": 0.0, "Zr": 0.04}, "threshold_shift_V": 0.008, "largest_force_left_eV_per_angstrom": 0.758, "dopants": {"Dy": {"effective_coordination_number": 6.09, "oxygen_bond_angstrom": 2.306, "share_of_its_oxygens_on_Si": 0.67, "share_of_its_oxygens_on_Hf": 0.42}, "Zr": {"effective_coordination_number": 4.68, "oxygen_bond_angstrom": 2.058, "share_of_its_oxygens_on_Si": 0.3, "share_of_its_oxygens_on_Hf": 0.7}}, "Si_O_Si_bridges": 43, "oxygens_on_one_Si": 10, "O_O_bonds": 0}, "structure_from_the_learned_potentials": {"cell_angstrom": [10.5, 10.5, 28.0], "elements": "O Si O Si O O O Si O O Si Si O O Si Si O Si O Si O O O O O O Si O O Si Si O Si O O O O O O O O O Si O Si Si Si Si O O O O O O O O Si Si O O O O Si Si O O Si O O O O Si O O Hf O Hf O O O O O O O Hf Hf O Hf O O O O O O O O O O O Hf O Hf O O O Hf Hf O Hf O Hf O O O O Hf O O O O O Hf Hf Hf O Hf O Hf O O O O O Hf Hf O Hf Hf Hf O Hf O Hf O Dy O O Zr O O O Zr O O Dy", "tags": "10011010111001110001011000111001110010000001100101111000100010110011111012112111111111122212211122222221211122212221212122211111222121122221112211111111111", "positions_angstrom": [[8.954, 0.423, 12.743], [8.084, 5.656, 6.654], [2.458, 1.23, 7.85], [1.345, 3.944, 13.059], [4.134, 5.425, 9.765], [4.621, 7.228, 5.559], [2.071, 5.074, 12.195], [8.967, 0.831, 7.238], [3.982, 7.003, 12.232], [5.646, 8.139, 10.536], [4.336, 3.722, 10.019], [7.81, 8.662, 6.856], [7.625, 8.585, 8.489], [8.305, 6.781, 10.612], [2.434, 6.643, 12.115], [6.57, 9.147, 9.646], [8.011, 5.58, 8.282], [2.859, 3.557, 5.821], [8.404, 7.239, 6.327], [8.086, 6.766, 12.227], [5.014, 1.647, 7.297], [8.247, 6.15, 15.558], [0.017, 3.26, 12.337], [6.356, 9.006, 6.224], [0.539, 3.223, 8.019], [4.599, 8.04, 8.023], [4.116, 2.809, 12.955], [9.321, 4.448, 10.314], [6.511, 6.645, 12.553], [5.016, 5.669, 5.973], [3.93, 6.607, 8.449], [7.378, 9.957, 10.818], [1.229, 7.406, 9.27], [1.708, 7.291, 13.404], [9.648, 1.973, 6.29], [4.716, 5.544, 7.551], [1.045, 0.776, 10.626], [10.43, 6.488, 9.006], [6.643, 5.344, 5.889], [5.637, 10.237, 8.812], [2.336, 6.854, 8.206], [2.965, 3.714, 7.433], [6.07, 1.26, 8.444], [4.51, 3.605, 14.33], [5.393, 7.771, 12.137], [10.417, 3.417, 6.5], [4.815, 8.59, 6.493], [1.664, 8.626, 14.279], [9.85, 0.458, 8.533], [9.868, 9.397, 10.836], [7.862, 3.124, 12.195], [4.522, 3.644, 11.644], [1.799, 7.216, 10.765], [3.967, 4.629, 5.226], [7.546, 1.38, 7.797], [0.984, 8.976, 9.098], [8.634, 9.636, 11.817], [3.644, 0.997, 6.708], [3.87, 9.921, 6.278], [9.304, 4.615, 6.269], [4.797, 1.354, 13.038], [1.226, 3.705, 5.518], [9.03, 5.834, 9.514], [9.098, 4.026, 11.86], [8.76, 9.914, 6.451], [3.258, 1.998, 5.462], [0.216, 10.25, 9.722], [5.419, 9.053, 13.128], [5.534, 2.602, 9.463], [8.97, 5.462, 12.77], [3.041, 3.558, 17.067], [2.073, 2.758, 8.385], [8.256, 3.092, 15.248], [3.135, 9.046, 20.952], [7.598, 1.726, 17.08], [6.252, 6.105, 17.62], [1.382, 7.931, 21.238], [9.831, 8.556, 17.113], [8.426, 8.379, 19.211], [0.644, 1.333, 15.107], [1.18, 8.353, 19.062], [6.332, 3.399, 17.105], [1.422, 3.024, 19.052], [8.492, 0.338, 18.384], [1.315, 7.141, 17.506], [2.965, 4.532, 18.827], [6.853, 8.573, 17.176], [10.133, 0.018, 22.34], [8.382, 4.116, 22.766], [4.881, 4.115, 22.774], [1.692, 8.291, 15.857], [8.384, 1.31, 22.715], [1.385, 9.37, 22.764], [5.015, 8.511, 19.08], [0.626, 0.367, 17.548], [3.301, 1.241, 15.936], [10.132, 9.046, 20.951], [8.382, 9.368, 22.766], [4.882, 6.559, 22.717], [3.134, 5.266, 22.342], [10.13, 1.269, 20.756], [3.135, 0.015, 22.343], [1.38, 6.56, 22.709], [2.637, 9.832, 13.74], [1.379, 1.311, 22.713], [8.247, 7.043, 17.298], [10.153, 4.362, 18.665], [0.218, 9.368, 14.028], [6.633, 0.016, 22.343], [3.135, 3.796, 20.952], [8.381, 2.68, 21.24], [8.281, 3.032, 18.953], [6.629, 3.797, 20.953], [3.134, 1.269, 20.76], [4.883, 9.367, 22.77], [10.144, 10.172, 15.78], [6.627, 6.52, 20.761], [8.488, 8.267, 12.704], [6.63, 9.048, 20.95], [1.24, 5.573, 18.96], [10.132, 6.518, 20.756], [8.381, 7.931, 21.24], [6.631, 5.265, 22.344], [10.06, 9.67, 18.889], [6.033, 0.845, 17.942], [9.506, 4.613, 15.402], [4.835, 3.903, 19.265], [4.93, 7.602, 17.341], [1.386, 4.118, 22.766], [3.134, 6.519, 20.759], [4.886, 1.31, 22.719], [10.312, 3.337, 16.941], [8.384, 6.557, 22.71], [4.681, 2.717, 16.07], [6.704, 4.471, 18.768], [10.134, 3.794, 20.951], [4.883, 7.929, 21.241], [1.384, 2.68, 21.239], [10.134, 5.266, 22.339], [8.481, 5.563, 18.712], [6.72, 9.739, 18.818], [8.411, 0.474, 15.642], [4.882, 2.679, 21.243], [6.631, 1.271, 20.759], [0.829, 0.8, 12.766], [10.293, 5.883, 16.99], [5.951, 1.259, 15.378], [4.525, 10.251, 14.524], [3.257, 6.399, 17.638], [0.797, 4.446, 14.474], [4.475, 8.807, 15.858], [1.533, 2.033, 16.786], [2.807, 3.077, 9.798], [2.406, 2.658, 13.045], [7.429, 1.718, 13.728]]}, "structure_after_r2SCAN": {"cell_angstrom": [10.5, 10.5, 28.0], "elements": "O Si O Si O O O Si O O Si Si O O Si Si O Si O Si O O O O O O Si O O Si Si O Si O O O O O O O O O Si O Si Si Si Si O O O O O O O O Si Si O O O O Si Si O O Si O O O O Si O O Hf O Hf O O O O O O O Hf Hf O Hf O O O O O O O O O O O Hf O Hf O O O Hf Hf O Hf O Hf O O O O Hf O O O O O Hf Hf Hf O Hf O Hf O O O O O Hf Hf O Hf Hf Hf O Hf O Hf O Dy O O Zr O O O Zr O O Dy", "tags": "10011010111001110001011000111001110010000001100101111000100010110011111012112111111111122212211122222221211122212221212122211111222121122221112211111111111", "positions_angstrom": [[8.705, 0.389, 12.913], [8.084, 5.656, 6.654], [2.458, 1.23, 7.85], [1.314, 3.928, 13.06], [4.141, 5.475, 9.752], [4.621, 7.228, 5.559], [1.981, 5.125, 12.241], [8.967, 0.831, 7.238], [3.966, 6.976, 12.196], [5.661, 8.053, 10.428], [4.345, 3.764, 9.985], [7.81, 8.662, 6.856], [7.625, 8.585, 8.489], [8.335, 6.757, 10.597], [2.401, 6.674, 12.129], [6.57, 9.133, 9.619], [8.011, 5.58, 8.282], [2.859, 3.557, 5.821], [8.404, 7.239, 6.327], [8.087, 6.735, 12.197], [5.014, 1.647, 7.297], [8.106, 6.463, 15.227], [0.012, 3.249, 12.284], [6.356, 9.006, 6.224], [0.539, 3.223, 8.019], [4.599, 8.04, 8.023], [4.089, 2.812, 12.823], [9.391, 4.448, 10.263], [6.512, 6.596, 12.475], [5.016, 5.669, 5.973], [3.93, 6.607, 8.449], [7.438, 9.878, 10.784], [1.23, 7.404, 9.267], [1.706, 7.37, 13.41], [9.648, 1.973, 6.29], [4.716, 5.544, 7.551], [1.228, 0.942, 10.367], [10.43, 6.488, 9.006], [6.643, 5.344, 5.889], [5.637, 10.237, 8.812], [2.336, 6.854, 8.206], [2.965, 3.714, 7.433], [6.07, 1.26, 8.444], [4.602, 3.452, 14.21], [5.39, 7.692, 12.013], [10.417, 3.417, 6.5], [4.815, 8.59, 6.493], [1.551, 8.793, 14.123], [9.85, 0.458, 8.533], [10.036, 9.776, 11.03], [7.855, 3.043, 11.93], [4.526, 3.767, 11.604], [1.773, 7.24, 10.773], [3.967, 4.629, 5.226], [7.546, 1.38, 7.797], [0.984, 8.976, 9.098], [8.64, 9.656, 11.866], [3.644, 0.997, 6.708], [3.87, 9.921, 6.278], [9.304, 4.615, 6.269], [4.663, 1.334, 12.648], [1.226, 3.705, 5.518], [9.046, 5.821, 9.489], [9.103, 3.958, 11.764], [8.76, 9.914, 6.451], [3.258, 1.998, 5.462], [0.317, 10.335, 9.663], [5.483, 9.048, 12.882], [5.542, 2.635, 9.443], [8.951, 5.386, 12.747], [2.902, 3.718, 16.728], [2.073, 2.758, 8.385], [7.978, 3.399, 14.884], [2.848, 9.494, 20.603], [7.754, 2.319, 16.919], [5.968, 6.469, 17.284], [1.096, 8.38, 20.888], [9.521, 8.849, 16.729], [8.108, 8.734, 18.831], [0.453, 1.533, 14.714], [0.895, 8.695, 18.732], [6.237, 3.729, 16.804], [1.13, 3.354, 18.64], [8.234, 0.739, 18.225], [1.082, 7.396, 17.258], [2.71, 4.784, 18.408], [6.527, 8.96, 16.788], [9.847, 0.467, 21.991], [8.095, 4.564, 22.417], [4.594, 4.564, 22.425], [1.49, 8.614, 15.712], [8.098, 1.758, 22.366], [1.099, 9.818, 22.415], [4.72, 8.971, 18.707], [0.28, 0.675, 17.145], [3.011, 1.333, 15.861], [9.846, 9.494, 20.602], [8.095, 9.816, 22.417], [4.596, 7.007, 22.368], [2.848, 5.714, 21.993], [9.843, 1.717, 20.407], [2.848, 0.463, 21.994], [1.093, 7.008, 22.36], [2.471, 9.956, 13.413], [1.092, 1.76, 22.364], [7.907, 7.423, 16.926], [9.896, 4.726, 18.353], [0.112, 9.469, 13.761], [6.347, 0.465, 21.994], [2.849, 4.244, 20.602], [8.095, 3.129, 20.891], [8.049, 3.483, 18.788], [6.342, 4.245, 20.604], [2.848, 1.717, 20.411], [4.597, 9.815, 22.421], [9.856, 10.452, 15.373], [6.341, 6.968, 20.412], [8.546, 8.219, 12.639], [6.344, 9.496, 20.601], [1.018, 5.872, 18.724], [9.846, 6.966, 20.407], [8.095, 8.38, 20.891], [6.345, 5.713, 21.995], [9.772, 9.983, 18.497], [5.872, 1.337, 17.522], [9.279, 4.86, 15.062], [4.58, 4.177, 18.887], [4.613, 7.919, 17.038], [1.099, 4.566, 22.417], [2.848, 6.967, 20.41], [4.6, 1.758, 22.37], [9.692, 3.462, 16.742], [8.098, 7.005, 22.361], [4.602, 2.57, 16.047], [6.418, 4.852, 18.429], [9.847, 4.242, 20.602], [4.596, 8.377, 20.892], [1.098, 3.128, 20.89], [9.847, 5.714, 21.99], [8.23, 5.942, 18.286], [6.456, 10.15, 18.42], [8.196, 0.902, 15.514], [4.595, 3.127, 20.894], [6.345, 1.719, 20.41], [0.795, 0.837, 12.493], [10.207, 6.022, 16.625], [5.58, 1.09, 15.042], [4.422, 10.236, 14.08], [3.008, 6.647, 17.338], [0.748, 4.347, 14.502], [4.13, 8.765, 15.376], [1.344, 2.287, 16.38], [2.823, 3.123, 9.78], [2.388, 2.681, 12.958], [7.17, 1.842, 13.592]]}, "notes_on_the_results": {"known_limit": "Where our DFT code holds a lanthanide's 4f shell in the core, it uses pslibrary's PAW files with an added f projector. That projector was set by agreement with VASP, so a repeat in VASP isn't wholly independent. "}, "run_times": ["melt and quench of 2 cells with the learned potential PET-MAD, 64 runs (155 atoms): 1,913 to 5,503 s each on 4 vCPUs (AMD EPYC, Intel Xeon).", "r²SCAN relaxation in our DFT code, 128 runs (155 atoms): 96 to 713 s each on 16 vCPUs (AMD EPYC, Intel Xeon).", "HSE06 single point in our DFT code, 4 runs (155 atoms): 552 to 812 s each on 16 vCPUs (AMD EPYC)."]}